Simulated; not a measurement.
{"formula": "Ca2MgIn3", "space_group": "Fmmm", "property": "orbital make-up of the electronic states", "method": {"name": "r²SCAN, with Löwdin's projections of the states", "program": "our DFT code", "known_error": "In our tests on 61 crystals, our DFT code and VASP agreed within 0.05 eV on a centre and 1 point on a share nine times in ten, but another choice of orbitals often changes a share by 10 to 60% of itself, and typically moves a centre by 0.1 eV, or by 0.3 for an early metal's d and 0.7 for a metal's p."}, "notes": ["Our DFT code projects the states on free atoms' orbitals, made orthogonal by Löwdin's method, and our own script averages over energy, so counts and shares are approximate.", "A shell's centre is the mean energy of the middle 80% of its filled states, over all its element's atoms, and its marks are the means around their 10% and 90% points. Its count includes its share of the bonds, so a formally empty shell has one too.", "Energies are from the Fermi level, and states are counted down to −17 eV. A shell may have gaps between its marks, so its centre is a mean and needn't be a level. Weight in a distant band can pull a mark far out, and the centre too.", "Densities of states are of both spins, and are converged to about 5%, except beside narrow peaks and in dips. Those at the Fermi level are averaged over about 0.1 eV, so beside a steep edge they take in its tail.", "The rest of the states lies in shells that aren't named, such as most elements' outer s, or in no orbital, as between the atoms. Most metals' empty p shells aren't projected on, so their neighbours' counts and shares take in part of that weight.", "The empty d shell of Ca is projected on for the shares, and not for the counts.", "The d shell of Ca is wide enough to take in part of the neighbours' states, so its weight at the Fermi level can be too high.", "These states are calculated without spin–orbit coupling, which would split In 5p."], "values": {"filled_shells": {"In 5s": {"electrons_per_atom": 1.3, "centre_eV": -5.74, "lower_mark_eV": -7.7, "upper_mark_eV": -2.4}, "In 5p": {"electrons_per_atom": 2.9, "centre_eV": -2.18, "lower_mark_eV": -5.6, "upper_mark_eV": -0.5}}, "states_at_the_fermi_level_per_eV_per_atom": 0.4, "mean_states_per_eV_per_atom_in_ranges_from_the_fermi_level": {"−1.5 to 0 eV": 0.48, "−0.3 to 0 eV": 0.4, "0 to 0.3 eV": 0.36, "0 to 1.5 eV": 0.44}, "shares_at_the_fermi_level_percent": {"In 5p": 48, "Ca 3d": 35, "In 5s": 6, "the rest": 11}, "states_at_the_fermi_level_per_eV_per_atom_of_its_element": {"Ca 3d": 0.42, "In 5s": 0.046, "In 5p": 0.38}}, "structure": {"cell": {"a": 7.478, "b": 9.97, "c": 17.287}, "sites": [["Ca", "8f", 0.25, 0.25, 0.25], ["Ca", "8g", 0.249, 0, 0], ["Mg", "8i", 0, 0, 0.3326], ["In", "8i", 0, 0, 0.1681], ["In", "16m", 0, 0.2491, 0.4158]], "relaxed_in": "r²SCAN", "starting_structure": "a calculated one from the Alexandria database"}, "ground_state": {"method": "r²SCAN", "program": "our DFT code", "energy_above_hull_meV_per_atom": 37, "magnetic_order": "none"}, "notes_on_the_results": {"notes": ["Within 1.5 eV of the Fermi level the density of states, per eV and atom and averaged over about 0.1 eV, is highest (0.64) at −1.25 eV. Within 1.5 eV of the Fermi level it is lowest (0.36) at +0.15 eV."]}, "run_times": {"this_property": ["Our DFT code, r²SCAN single point with density of states, 2 runs (12 atoms, 7×7×7 k-mesh, 12×12×12 k-mesh for the density of states): 48 to 54 s each on 16 vCPUs (AMD EPYC).", "Of these, the runs added for the analysis of the shells (methods run: r²SCAN) used 13 vCPU-minutes.", "Of these, the runs added for the analysis of the Fermi level (methods run: r²SCAN) used 14 vCPU-minutes.", "A calculation may also rest on runs that weren't added for it."]}}